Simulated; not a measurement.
{"formula": "C8H20N22O6", "space_group": "P-1", "property": "refractive index and optical absorption", "method": {"name": "r²SCAN+rVV10 by independent particles, moved to HSE06's gap, without excitons, local fields, phonons or spin–orbit coupling", "program": "dft", "known_error": "In our tests on three crystals of molecules or rare-gas atoms the refractive index was 6 to 9% too high, partly because their relaxed cells are denser than the measured ones."}, "notes": ["Local fields, which are strong in a molecule or a molecular ion, would lower the index most along its bonds, and can halve the birefringence, though they hardly changed a carbonate's.", "The onsets rest on HSE06's gap, which is too narrow in such crystals, and leave out excitons, which lower a real edge and so take back much of that error, or reverse it. In our two tests, that gap lay 0.3 and 0.4 eV above the measured edge of absorption.", "Coordinates of k are in the reciprocal axes of the conventional cell.", "The remaining notes are on the crystal's structure and ground state.", "In a crystal of molecules, the gap in r²SCAN+rVV10 was typically 35 to 45% narrower than by G₀W₀ in our tests."], "caution": "Some of these results are doubtful; see the notes after them.", "values": {"refractive_index_at_long_wavelengths": 1.76, "electronic_permittivity": 3.11, "refractive_index_at_589_nm": 1.81, "refractive_index_at_589_nm_by_polarisation": {"at 24° from a": 1.64, "at 50° from c": 1.74, "at 36° from b": 2.03}, "birefringence_at_long_wavelengths": 0.336, "birefringence_at_589_nm": 0.392, "abbe_number": 21, "onset_of_direct_absorption_at_1_per_μm_eV": 4.44, "onset_above_band_gap_eV": 0.42, "onset_of_direct_absorption_at_10_per_μm_eV": 4.47, "direct_absorption_at_589_nm_per_μm": 0, "efficiency_of_an_ideal_solar_cell_0.5_μm_thick_by_direct_absorption_percent": 0.0}, "structure": {"cell": {"a": 6.355, "b": 7.823, "c": 10.07, "alpha": 87.91, "beta": 77.72, "gamma": 84.05}, "sites": [["C", "2i", 0.0189, 0.159, 0.117], ["C", "2i", 0.025, 0.5817, 0.9699], ["C", "2i", 0.1676, 0.8008, 0.529], ["C", "2i", 0.2583, 0.4849, 0.4797], ["H", "2i", -0.0017, 0.7982, 0.5798], ["H", "2i", 0.0108, 0.9164, 0.1936], ["H", "2i", 0.19, 0.9149, 0.4648], ["H", "2i", 0.2594, 0.0067, 0.1767], ["H", "2i", 0.2685, 0.7975, 0.6038], ["H", "2i", 0.3238, 0.8568, 0.835], ["H", "2i", 0.3987, 0.3007, 0.9263], ["H", "2i", 0.3996, 0.3793, 0.0776], ["H", "2i", 0.4078, 0.1718, 0.3249], ["H", "2i", 0.4659, 0.0126, 0.6639], ["O", "2i", 0.1917, 0.2503, 0.7755], ["O", "2i", 0.3282, 0.1686, 0.5678], ["O", "2i", 0.471, 0.0663, 0.2741], ["N", "2i", 0.1064, 0.0122, 0.159], ["N", "2i", 0.1284, 0.2928, 0.0606], ["N", "2i", 0.1895, 0.7933, 0.8823], ["N", "2i", 0.211, 0.4473, 0.6151], ["N", "2i", 0.2184, 0.6322, 0.9359], ["N", "2i", 0.2351, 0.6529, 0.4428], ["N", "2i", 0.2452, 0.2859, 0.6512], ["N", "2i", 0.278, 0.6656, 0.3067], ["N", "2i", 0.3172, 0.3948, 0.365], ["N", "2i", 0.3263, 0.5111, 0.2623], ["N", "2i", 0.3532, 0.2821, 0.0287]], "relaxed_in": "r²SCAN+rVV10", "starting_structure": "a measured one from the Crystallography Open Database"}, "ground_state": {"method": "r²SCAN+rVV10", "program": "dft", "energy_above_hull_meV_per_atom": 346, "magnetic_order": "none"}, "notes_on_the_results": {"notes": ["Every transition is moved up by 0.96 eV, which makes the least direct gap 4.07 eV, as in HSE06. The band gap in HSE06 is 4.02 eV, and without phonons nothing is absorbed between the two.", "The transition across r²SCAN+rVV10's least direct gap, at the zone-boundary point k = (0.5, 0, 0.5), is weak: its Kane energy 2|p|²/m is 0.03 eV, as a mean over polarisations. The first transition at that point whose mean Kane energy is 1 eV or more lies 0.44 eV higher.", "Direct absorption that is under 1 per μm, but can still matter in a thick piece, begins at the least direct gap of 4.07 eV.", "Some polarisation reaches 1 per μm at 4.10 eV, but from 4.15 to 4.42 eV none does, and only at 5.38 eV do they all. The first polarisation lies at 43° from b and the last at 22° from a, 80° apart. In between, the strongest absorption falls back to 0.13 per μm, at 4.40 eV.", "Up to 11 eV, the mean ε₂, smoothed by 0.1 eV, has 6 peaks, of which the lowest in energy and the most prominent are 6.2 at 4.6 eV, 2.7 at 6.2 eV, 1.7 at 7.0 eV and 1.6 at 9.6 eV.", "A weaker band lies below the main absorption, and the onset at 1 per μm may be either's."]}, "run_times": {"this_property": ["HSE06 single point with band energies (56 atoms, 12 k-points, bands at 6 k-points): 17 s on 16 vCPUs (AMD EPYC).", "r²SCAN+rVV10 single point with independent-particle optics (56 atoms, 40 k-points, 224 bands, k·p interpolation between the k-points): 75 s on 16 vCPUs (Intel Xeon).", "r²SCAN+rVV10 single point with independent-particle optics (56 atoms, 40 k-points, 1 k-point for the optics, 76 empty bands): 44 s on 16 vCPUs (Intel Xeon).", "Together these used 36 vCPU-minutes."]}}